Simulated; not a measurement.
{"formula": "K2USnO6", "space_group": "Fm-3m", "property": "band gap", "method": {"name": "HSE06, without phonons or spin–orbit coupling, but for the values that name the coupling", "program": "dft", "known_error": "In our three tests on gaps that end in an empty f level, HSE06 without spin–orbit coupling lay 0 to 1.1 eV above the measured optical gap."}, "notes": ["The change that spin–orbit coupling makes to the gap is from HSE06 made self-consistent with it."], "values": {"band_gap_eV": 3.79, "gap_type": "direct", "valence_top_at": "Γ", "conduction_bottom_at": "Γ", "least_direct_gap_eV": 3.79, "band_gap_with_spin_orbit_eV": 3.41, "gap_type_with_spin_orbit": "indirect, but nearly direct", "least_direct_gap_with_spin_orbit_eV": 3.42}, "structure": {"cell": {"a": 8.301}, "sites": [["K", "8c", 0.25, 0.25, 0.25], ["U", "4a", 0, 0, 0], ["Sn", "4b", 0.5, 0.5, 0.5], ["O", "24e", 0.2506, 0, 0]], "relaxed_in": "r²SCAN", "starting_structure": "a calculated one from the Alexandria database"}, "ground_state": {"method": "r²SCAN", "program": "dft", "energy_above_hull_meV_per_atom": 0, "band_gap_eV": 2.24, "band_gap_with_spin_orbit_eV": 1.9, "magnetic_order": "none"}, "run_times": {"this_property": ["HSE06 single point with band energies, 2 runs (10 atoms): 17 s (4×4×4 k-mesh, bands at 1 k-point) and 20 s (3×3×3 k-mesh, bands at 2 k-points) on 16 vCPUs.", "HSE06+SOC single point with band energies (10 atoms, 3×3×3 k-mesh, bands at 2 k-points): 96 s on 16 vCPUs (Intel Xeon).", "Together these used 35 vCPU-minutes."]}}